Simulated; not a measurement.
{"formula": "C2H4Cl2HgN4", "space_group": "P2_1/c", "property": "electric field gradients and quadrupole couplings", "method": {"name": "r²SCAN+rVV10", "program": "dft", "known_error": "These runs use's own PAW data, which differ from the ground state's."}, "notes": ["The gradients are for atoms at rest. Vzz is the tensor's principal value of largest size. A coupling is the size of eQVzz/h, for the isotope's tabulated quadrupole moment Q (Stone, IAEA, INDC(NDS)-0833, 2021). A site's number counts its element's sites in the structure's order.", "Spin–orbit coupling is left out, which can move the gradients at and beside Hg. In our tests it moved some heavy elements' by next to nothing, and Bi's in Bi₂Se₃ by over half.", "We haven't compared a gradient at Hg with measurement, so the known error doesn't cover it.", "Our tests had no ²H, and no ¹⁴N in a molecule. Where water or a CH₃, NH₃ or NH₄ group turns, a measured coupling is an average, and can be far smaller.", "The remaining notes are on the crystal's structure and ground state.", "Another structure of this formula may hold other molecules, as an isomer does, and then isn't a form of the same compound.", "In a crystal of molecules, the gap in r²SCAN+rVV10 was typically 35 to 45% narrower than by G₀W₀ in our tests."], "structure": {"cell": {"a": 3.874, "b": 19.867, "c": 9.636, "beta": 108.92}, "sites": [["Hg", "4e", 0.1439, 0.059, 0.3576], ["C", "4e", 0.0131, 0.6297, 0.5505], ["C", "4e", 0.1201, 0.1771, 0.0731], ["N", "4e", 0.1261, 0.168, 0.2102], ["N", "4e", 0.2606, 0.2384, 0.0675], ["N", "4e", 0.2736, 0.2241, 0.2846], ["N", "4e", 0.3549, 0.2329, 0.7], ["H", "4e", 0.2226, 0.6529, 0.6427], ["H", "4e", 0.2083, 0.114, 0.9098], ["H", "4e", 0.1229, 0.585, 0.5146], ["H", "4e", 0.2943, 0.2384, 0.4761], ["Cl", "4e", 0.3232, 0.5967, 0.9571], ["Cl", "4e", 0.3913, 0.5137, 0.3108]], "relaxed_in": "r²SCAN+rVV10", "starting_structure": "a measured one from the Crystallography Open Database"}, "values": {"sites": {"Hg": {"Vzz_1e21_V_per_m2": -44.7, "asymmetry": 0.16, "Vzz_axis": "towards a neighbouring Cl", "isotope": "201Hg", "quadrupole_coupling_size_MHz": 418, "highest_NQR_line_MHz": 210}, "C1": {"Vzz_1e21_V_per_m2": 1.76, "asymmetry": 0.22}, "C2": {"Vzz_1e21_V_per_m2": -2.82, "asymmetry": 0.76}, "N1": {"Vzz_1e21_V_per_m2": -7.49, "asymmetry": 0.62, "isotope": "14N", "quadrupole_coupling_size_MHz": 3.7, "highest_NQR_line_MHz": 3.35}, "N2": {"Vzz_1e21_V_per_m2": 4.95, "asymmetry": 0.64, "isotope": "14N", "quadrupole_coupling_size_MHz": 2.45, "highest_NQR_line_MHz": 2.23}, "N3": {"Vzz_1e21_V_per_m2": -8.72, "asymmetry": 0.49, "isotope": "14N", "quadrupole_coupling_size_MHz": 4.31, "highest_NQR_line_MHz": 3.75}, "N4": {"Vzz_1e21_V_per_m2": -9.38, "asymmetry": 0.52, "isotope": "14N", "quadrupole_coupling_size_MHz": 4.63, "highest_NQR_line_MHz": 4.08}, "H1": {"Vzz_1e21_V_per_m2": 2.55, "asymmetry": 0.04, "isotope": "2H", "quadrupole_coupling_size_MHz": 0.176, "highest_NQR_line_MHz": 0.134}, "H2": {"Vzz_1e21_V_per_m2": 2.66, "asymmetry": 0.05, "isotope": "2H", "quadrupole_coupling_size_MHz": 0.184, "highest_NQR_line_MHz": 0.14}, "H3": {"Vzz_1e21_V_per_m2": 2.66, "asymmetry": 0.04, "isotope": "2H", "quadrupole_coupling_size_MHz": 0.183, "highest_NQR_line_MHz": 0.14}, "H4": {"Vzz_1e21_V_per_m2": 2.35, "asymmetry": 0.15, "isotope": "2H", "quadrupole_coupling_size_MHz": 0.162, "highest_NQR_line_MHz": 0.128}, "Cl1": {"Vzz_1e21_V_per_m2": 18.5, "asymmetry": 0.12, "isotope": "35Cl", "quadrupole_coupling_size_MHz": 36.6, "highest_NQR_line_MHz": 18.4}, "Cl2": {"Vzz_1e21_V_per_m2": 19.6, "asymmetry": 0.29, "isotope": "35Cl", "quadrupole_coupling_size_MHz": 38.8, "highest_NQR_line_MHz": 19.7}}}, "ground_state": {"method": "r²SCAN+rVV10", "program": "dft", "energy_above_hull_meV_per_atom": 272, "magnetic_order": "none"}, "notes_on_the_results": {"notes": ["The remaining notes are on the crystal's structure and ground state.", "Its volume ends 5% smaller than in the measured structure from which it began. The calculation leaves out thermal and zero-point expansion.", "Another structure of this formula, one from the Materials Project in space group P1, lies 121 meV per atom below the crystal."]}, "run_times": {"this_property": ["r²SCAN+rVV10 single point with electric field gradients (52 atoms, 56 k-points): 60 s on 4 vCPUs (Intel Xeon)."]}}